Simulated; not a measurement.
{"reaction": "SiHMe(OEt)2 → SiH(OEt)2 + Me", "what": "Loss of Me from diethoxy(methyl)silane (DEMS) as a radical, in the gas", "ligands": {"Me": "methyl", "OEt": "ethoxo"}, "about": "Each species is calculated as one uncharged molecule in vacuum, in its lowest form found, whatever its form in a real solid, liquid or vapour. Molecules are chosen to fill series, and some have never been made.", "method": {"program": "The DFT code, in Gaussian basis sets, with all electrons and scalar relativity (X2C).", "structures": "Shapes, conformers and spins were searched with the learned potential OrbMol-v2. The lowest few of each spin were then relaxed in PBE0-D3(BJ), which also gave the harmonic vibrations. That used x2c-TZVPPall on C and H, and the energies' basis on other atoms.", "energies": "Single points on those structures, each with a search for lower electronic states, in x2c-TZVPPall (quadruple zeta from K on) with added diffuse functions, and with no counterpoise correction. Open shells are unrestricted, and so is a singlet where that lowers it. Each species has the spin that is lowest in ωB97M-V, which is the main method. ωB97M(2) is a double hybrid.", "CCSD(T)": "On restricted Hartree–Fock orbitals, in x2c-TZVPPall, plus MP2's change on going to x2c-QZVPPall with added diffuse functions. Hf to Hg instead have cc-pwCVTZ-PP and cc-pwCVQZ-PP, with core potentials. The valence is correlated, with any shells just under it, and the rest is frozen. It isn't extrapolated to a complete basis.", "thermal_terms": "An ideal gas at 1 bar, of rigid rotors with PBE0-D3(BJ)'s unscaled harmonic vibrations. The entropy of modes under about 100 cm⁻¹ is damped by Grimme's formula. Only one conformer counts, so entropies and free energies of floppy molecules are rough. All the methods share these terms, and the spin–orbit shift.", "charges_and_bond_orders": "Intrinsic charges and spin populations come from the DFT code's own form of intrinsic atomic orbitals, and bond orders are Wiberg–Mayer indices in similar orbitals.", "spin_orbit_coupling": "Only degenerate radicals' first-order lowering is counted, from their PBE0 orbitals, or for a free atom from the DFT code's built-in PBE atom."}, "check_against_measurements": "On 36 measured main-group bond enthalpies (nearly all to H, halogens or alkyls, and none of them to Ga or In), ωB97M-V is off by a mean of 10 kJ/mol (3.1%), and passes the marks that were set beforehand. Its changes between like molecules are 18% off, and 40 of the 40 clear ones have the right sign. The other methods' mean errors are PBE0-D3(BJ) 4.7% on 39, r²SCAN-D4 5.4% on 39, ωB97M(2) 3.3%, CCSD(T) 3.3% on 38. Cases that the two ωB97M functionals were probably fitted to don't count for those.", "check_of_the_search": "Of 139 random reactions that were searched again, with 2.5 times the effort and other random starts, 0 of 263 species and 2 of 32 saddles came out over 4 kJ/mol lower. The largest fall in a barrier was 41 kJ/mol (13%). The reaction enthalpies moved by a mean of 0.1 kJ/mol (0.04%). That leaves out 1 whose repeat hadn't ended.", "products_less_reactants": {"enthalpy_at_298_K_kJ_per_mol": {"ωB97M-V": 406.2, "PBE0-D3(BJ)": 383.9, "r²SCAN-D4": 366.7, "ωB97M(2)": 403.7, "CCSD(T)": 397.2}, "agreement": "The 5 values agree on its sign. They span 40 kJ/mol, or 10% of ωB97M-V's.", "its_parts_kJ_per_mol": {"ωB97M-V electronic energy": 422.9, "spin–orbit shift": 0.0, "PBE0-D3(BJ) zero-point energy": -22.8, "heating to 298 K": 6.1}, "PBE0-D3(BJ)_entropy_at_298_K_J_per_mol_K": 171, "ωB97M-V_Gibbs_energy_at_1_bar_kJ_per_mol": {"298 K": 355, "500 K": 320, "700 K": 286}, "D3(BJ)_dispersion's_part_of_PBE0's_value_kJ_per_mol": 10.4}, "the_broken_bond_in_PBE0-D3(BJ)": {"ligand": "Me", "distances_Å": {"Si–C": 1.854}, "bond_order": 0.87, "relaxed_force_constant_N_per_m": 303, "ligand's_intrinsic_charge_e": -0.3, "ligand's_Bader_charge_e": -0.7, "electronic_energy_to_part_the_unrelaxed_fragments_kJ_per_mol": 437, "their_relaxation_afterwards_kJ_per_mol": {"the rest": -2, "the ligand": -35}}, "ceilings_on_the_rate": {"method": "A rough ceiling, as no path was searched: the equilibrium constant, times the rate at which the two products would rejoin if every collision of hard spheres 5 Å across did so, and at most kT/h. A barrier to rejoining, a change of spin or the need to line up makes the real rate lower, perhaps by powers of ten. It's the forward rate alone, in the high-pressure limit, so a small molecule at a reactor's pressure can be far slower, and a surface far faster. The rates aren't checked against measurements, and an error of 10 kJ/mol changes one 8-fold at 300 °C. The methods share their entropies, whose error can be tenfold too, and isn't in the spread.", "200 °C": {"log10_of_the_rate_per_s": {"ωB97M-V": -25.9, "PBE0-D3(BJ)": -23.4, "r²SCAN-D4": -21.5, "ωB97M(2)": -25.6, "CCSD(T)": -24.9}, "spread_across_methods_in_powers_of_ten": 4.4, "in_ωB97M-V": {"set_by": "the products' parting", "ΔH_kJ_per_mol": 407, "log10_of_the_prefactor_of_exp(−ΔH/RT)_per_s": 19.0}}, "300 °C": {"log10_of_the_rate_per_s": {"ωB97M-V": -18.1, "PBE0-D3(BJ)": -16.0, "r²SCAN-D4": -14.5, "ωB97M(2)": -17.8, "CCSD(T)": -17.3}, "spread_across_methods_in_powers_of_ten": 3.6, "in_ωB97M-V": {"set_by": "the products' parting", "ΔH_kJ_per_mol": 406, "log10_of_the_prefactor_of_exp(−ΔH/RT)_per_s": 19.0}}, "400 °C": {"log10_of_the_rate_per_s": {"ωB97M-V": -12.6, "PBE0-D3(BJ)": -10.9, "r²SCAN-D4": -9.5, "ωB97M(2)": -12.4, "CCSD(T)": -11.9}, "spread_across_methods_in_powers_of_ten": 3.1, "in_ωB97M-V": {"set_by": "the products' parting", "ΔH_kJ_per_mol": 406, "log10_of_the_prefactor_of_exp(−ΔH/RT)_per_s": 18.9}}}, "species": [{"species": "SiHMe(OEt)2", "name": "diethoxy(methyl)silane (DEMS)", "formula": "C5H14O2Si", "spin": "singlet", "starts_relaxed": {"by the learned potential": 32, "by DFT, until clearly higher": 3}, "in_PBE0-D3(BJ)": {"bonds_to_the_centre": [{"ligand": "H", "count": 1, "distances_Å": {"Si–H": 1.483}, "bond_order": 0.88, "relaxed_force_constant_N_per_m": 283, "ligand's_intrinsic_charge_e": -0.18}, {"ligand": "Me", "count": 1, "distances_Å": {"Si–C": 1.854}, "bond_order": 0.87, "relaxed_force_constant_N_per_m": 303, "ligand's_intrinsic_charge_e": -0.3}, {"ligand": "OEt", "count": 2, "distances_Å": {"Si–O": 1.643}, "bond_order": 0.77, "relaxed_force_constant_N_per_m": 458, "ligand's_intrinsic_charge_e": -0.46}], "angles_degrees": {"C–Si–H": [113], "C–Si–O": [106, 113], "H–Si–O": [103, 110], "O–Si–O": [112]}, "centre's_charge_e": {"intrinsic": 1.4, "Bader": 3.04}, "dipole_moment_D": 1.0, "highest_filled_level_eV": -7.96, "orbital_gap_eV": 7.8, "zero_point_energy_kJ_per_mol": 493.8, "entropy_at_298_K_J_per_mol_K": 449, "strongest_harmonic_infrared_bands_[cm⁻¹,km/mol]": [[887, 146], [898, 170], [1147, 297], [1159, 141], [2222, 143]], "atoms_Å": "Si 0.000 0.000 0.000; H 0.789 1.248 0.144; C -1.074 -0.366 1.466; H -1.750 0.471 1.650; H -1.687 -1.254 1.299; H -0.472 -0.524 2.362; C -1.792 0.534 -3.500; C -0.605 0.524 -2.570; O -1.027 0.142 -1.274; H -2.551 1.233 -3.147; H -1.486 0.833 -4.505; H -2.243 -0.458 -3.557; H -0.143 1.518 -2.530; H 0.157 -0.174 -2.935; C 0.502 -3.017 -1.652; C 0.914 -2.543 -0.276; O 1.145 -1.149 -0.242; H 0.388 -4.103 -1.660; H 1.259 -2.746 -2.390; H -0.448 -2.570 -1.950; H 1.846 -3.027 0.027; H 0.153 -2.823 0.463"}}, {"species": "SiH(OEt)2", "name": "diethoxohydridosilicon", "formula": "C4H11O2Si", "spin": "doublet", "⟨S²⟩_in_ωB97M-V": 0.751, "starts_relaxed": {"by the learned potential": 32, "by DFT, until clearly higher": 3}, "in_PBE0-D3(BJ)": {"bonds_to_the_centre": [{"ligand": "H", "count": 1, "distances_Å": {"Si–H": 1.498}, "bond_order": 0.9, "relaxed_force_constant_N_per_m": 253, "ligand's_intrinsic_charge_e": -0.15}, {"ligand": "OEt", "count": 1, "distances_Å": {"Si–O": 1.645}, "bond_order": 0.82, "relaxed_force_constant_N_per_m": 441, "ligand's_intrinsic_charge_e": -0.45}, {"ligand": "OEt", "count": 1, "distances_Å": {"Si–O": 1.633}, "bond_order": 0.87, "relaxed_force_constant_N_per_m": 473, "ligand's_intrinsic_charge_e": -0.43}], "angles_degrees": {"H–Si–O": [106, 111], "O–Si–O": [108]}, "centre's_charge_e": {"intrinsic": 1.03, "Bader": 2.28}, "centre's_intrinsic_spin_population": 0.76, "dipole_moment_D": 1.35, "highest_filled_level_eV": -5.5, "orbital_gap_eV": 3.73, "zero_point_energy_kJ_per_mol": 392.8, "entropy_at_298_K_J_per_mol_K": 426, "strongest_harmonic_infrared_bands_[cm⁻¹,km/mol]": [[813, 96], [1139, 481], [1158, 147], [2107, 143], [3136, 94]], "atoms_Å": "Si 0.000 0.000 0.000; H 1.161 0.762 -0.563; C -2.511 2.918 0.973; C -1.255 2.106 1.160; O -1.275 1.005 0.268; H -2.519 3.768 1.658; H -2.577 3.295 -0.048; H -3.394 2.307 1.171; H -1.185 1.743 2.192; H -0.371 2.727 0.970; C -1.662 -2.669 -2.426; C -1.611 -1.852 -1.160; O -0.435 -1.058 -1.166; H -0.790 -3.321 -2.498; H -1.677 -2.018 -3.301; H -2.560 -3.289 -2.439; H -1.606 -2.508 -0.282; H -2.489 -1.203 -1.083"}}, {"species": "Me", "name": "methyl radical", "formula": "CH3", "smiles": "[CH3]", "spin": "doublet", "⟨S²⟩_in_ωB97M-V": 0.753}], "run_times": ["search over shapes, conformers and spins, with the learned potential OrbMol-v2, 3 runs (4 to 22 atoms): 14 to 78 s each on 4 vCPUs (AMD EPYC).", "PBE0-D3(BJ) relaxations and vibrations, in the DFT code, 2 runs (18 to 22 atoms): 119 to 130 s each on 8 vCPUs (AMD EPYC).", "single points in four functionals, with PBE0's charges and bond orders, in the DFT code, 2 runs (18 to 22 atoms): 53 to 76 s each on 8 vCPUs (AMD EPYC).", "PBE0-D3(BJ) relaxations and vibrations, in the DFT code (4 atoms): 14 s on 4 vCPUs (Intel Xeon).", "single points in four functionals, with PBE0's charges and bond orders, in the DFT code (4 atoms): 15 s on 4 vCPUs (AMD EPYC).", "CCSD(T) in a triple-zeta basis, and MP2 in a quadruple-zeta one, in the DFT code (22 atoms): 186 s on 32 vCPUs (AMD EPYC).", "CCSD(T) in a triple-zeta basis, and MP2 in a quadruple-zeta one, in the DFT code (18 atoms): 1,272 s on 16 vCPUs (AMD EPYC).", "CCSD(T) in a triple-zeta basis, and MP2 in a quadruple-zeta one, in the DFT code (4 atoms): 4 s on 4 vCPUs (AMD EPYC).", "PBE0-D3(BJ) single points of the two unrelaxed fragments, in the DFT code (18 atoms): 6 s on 4 vCPUs (AMD EPYC)."]}